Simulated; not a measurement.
{"formula": "La2Ir3PtSb4", "space_group": "P-4m2", "property": "plasma frequency and Fermi velocity", "method": {"name": "r²SCAN", "program": "The DFT code and BoltzTraP2 26.3.1", "known_error": "In our tests on 28 metals, its plasma frequencies missed the measured ones by 13% in the median and were mostly too high, most of all in the magnets Fe and FeSn, at 1.7 and 2.6 times the measured."}, "notes": ["BoltzTraP2 interpolated the bands from 234 irreducible k-points. The sums over the Fermi surface are at 300 K, without spin–orbit coupling. The plasma frequency is Drude's, unscreened. All electrons are taken to have one mean free path λ, which isn't calculated. Correlations that make electrons heavier are left out."], "structure": {"cell": {"a": 4.644, "c": 10.286}, "sites": [["La", "2g", 0, 0.5, 0.2467], ["Ir", "1a", 0, 0, 0], ["Ir", "2g", 0, 0.5, 0.6177], ["Pt", "1b", 0.5, 0.5, 0], ["Sb", "1c", 0.5, 0.5, 0.5], ["Sb", "1d", 0, 0, 0.5], ["Sb", "2g", 0, 0.5, 0.8696]], "relaxed_in": "r²SCAN", "starting_structure": "a calculated one from the Alexandria database"}, "values": {"plasma_frequency_eV": 3.76, "rms_fermi_velocity_1e5_m_per_s": 4.54, "resistivity_times_mean_free_path_1e-16_ohm_m2": 16.6, "lowest_plasma_frequency_eV": 2.53, "highest_plasma_frequency_eV": 4.25, "resistivity_times_mean_free_path_along_best_axis_1e-16_ohm_m2": 13.4, "resistivity_times_mean_free_path_along_worst_axis_1e-16_ohm_m2": 31.3}, "ground_state": {"method": "r²SCAN", "program": "dft", "energy_above_hull_meV_per_atom": 42, "magnetic_order": "none"}, "notes_on_the_results": {"notes": ["The plasma frequency is 4.25 eV in the ab plane and 2.53 along c, with a root mean square of 3.76. On their own k-mesh, these sums have 0.58 states per eV and atom at the Fermi level.", "The resistivity times λ is 13.4 × 10⁻¹⁶ Ω m² in the ab plane and 31.3 along c, with a harmonic mean of 16.6."]}, "run_times": {"this_property": ["r²SCAN single point with band energies (10 atoms, 196 k-points, bands at 42 k-points): 33 s on 4 vCPUs (AMD EPYC).", "r²SCAN single point with band energies, 4 runs (10 atoms, 196 k-points): from 13 s (bands at 105 k-points) to 38 s (bands at 320 k-points) on 16 vCPUs (AMD EPYC), summing to 1.9 min.", "BoltzTraP2, band interpolation and Boltzmann transport, 3 runs (10 atoms, 6 bands): from 3 s (42 irreducible k-points) to 4 s (234 irreducible k-points) on 4 vCPUs, summing to 10 s.", "Together these used 33 vCPU-minutes."]}}